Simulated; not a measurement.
{"formula": "BaAgNpO5", "space_group": "C2/c", "property": "relaxed structure and formation energy", "method": {"name": "r²SCAN", "program": "dft", "known_error": "On compounds of Pa to Cm in our tests, with or without rVV10, it missed over 50 measured formation enthalpies by 0.07 to 0.08 eV per atom and 147 volumes by 2.2% on average."}, "notes": ["A learned potential took the relaxation's first steps, and DFT finished it. No distortion of lower symmetry was looked for, except any that an order of spins or orbitals brings, so the crystal may be unstable against one.", "The values with spin–orbit coupling rest on a further run, with no atom moved. All the others leave it out. With Pa to Cm we haven't tested the coupling's effect on the formation energy against measurement, and it can differ much between functionals and between programs.", "The hull is built from a list of measured and predicted phases of these elements, in the same method. Most of those were relaxed by a learned potential and then loosely by DFT, which in a few left the potential's cell as it was.", "In our tests the cohesive energies of 22 transition metals missed by 0.4 eV per atom on average, and a compound carries its elements' errors in proportion.", "In our tests the cohesive energies of Th to Cm missed by up to 1 eV per atom.", "A label such as O1 counts that element's sites, in the structure's order.", "Our list of phases has no other structure of this formula, so none was compared.", "Neptunium has no stable isotope, so this crystal is radioactive.", "Where empty 5f levels set the gap, that in r²SCAN can be far narrower than a hybrid functional's, and we haven't tested it against measurement.", "With spin–orbit coupling a gap in r²SCAN is usually too narrow, so it needn't be nearer the real one than the gap without."], "values": {"formation_energy_eV_per_atom": -2.407, "energy_above_hull_meV_per_atom": 97, "cohesive_energy_eV_per_atom": 5.34, "band_gap_eV": 0.87, "gap_is_direct": true, "least_direct_gap_eV": 0.87, "density_g_per_cm3": 6.57, "volume_Å3_per_atom": 17.75, "magnetic_order": "none", "formation_energy_with_spin_orbit_eV_per_atom": -2.448, "band_gap_with_spin_orbit_eV": 0.68, "least_direct_gap_with_spin_orbit_eV": 0.72, "dimensions_of_bonding": 3, "is_polar": false, "nearest_neighbours_Å": {"Np–O": 1.89, "Ag–O": 2.17, "Ba–O": 2.67}, "neighbours": {"Ag": "4 O (2 at 2.17 and 2 at 2.41 Å) [AgO₄, with angles of 82, 99, 110 and 141°]", "Ba": "7 O (2 at 2.67, 1 at 2.74 and 4 at 2.76 Å)", "Np": "6 O (2 at 1.89, 2 at 2.04 and 2 at 2.16 Å) [NpO₆ octahedron, uneven bonds, angles 83 to 97°]", "O1": "2 Np at 2.16 Å (155° apart) and 1 Ba at 2.74 Å", "O2": "1 Np at 1.89 Å, 1 Ag at 2.41 Å and 1 Ba at 2.76 Å", "O3": "1 Np at 2.04 Å, 1 Ag at 2.17 Å and 2 Ba at 2.67 and 2.76 Å"}, "shortest_distances_of_other_pairs_Å": {"Ag–Np": 3.4, "Ba–Np": 3.82}, "lowest_mixture_of_other_formulas": [{"formula": "BaNpO4", "space_group": "Pbcm", "share_of_atoms": 0.75, "formation_energy_eV_per_atom": -3.286, "structure_is_from": "the Materials Project"}, {"formula": "AgO", "space_group": "P2_1/c", "share_of_atoms": 0.25, "formation_energy_eV_per_atom": -0.156, "structure_is_from": "the Materials Project"}], "energy_above_that_mixture_meV_per_atom": 97}, "structure": {"cell": {"a": 7.8, "b": 9.948, "c": 8.154, "beta": 116.14}, "sites": [["Ag", "4e", 0, 0.0178, 0.25], ["Ba", "4e", 0, 0.4283, 0.25], ["Np", "4c", 0.25, 0.25, 0], ["O", "4e", 0, 0.7038, 0.25], ["O", "8f", 0.0939, 0.2005, 0.1133], ["O", "8f", 0.2194, 0.4444, 0.0614]], "relaxed_in": "r²SCAN", "before_relaxation": {"source": "a calculated one from the Alexandria database", "space_group": "C2/c", "cell": {"a": 7.885, "b": 10.104, "c": 8.256, "beta": 116.61}, "sites": [["Ag", "4e", 0, 0.0241, 0.25], ["Ba", "4e", 0, 0.4284, 0.25], ["Np", "4c", 0.25, 0.25, 0], ["O", "4e", 0, 0.7051, 0.25], ["O", "8f", 0.0932, 0.2026, 0.1141], ["O", "8f", 0.2209, 0.4428, 0.0604]]}}, "notes_on_the_results": {"notes": ["Through its 4 O, Ag shares an edge with 1 Ba, and corners with 4 Ba and 4 Np. Through its 7 O, Ba shares edges with 1 Ag, 2 Ba and 4 Np, and corners with 4 Ag. Through its 6 O, Np shares edges with 4 Ba, and corners with 4 Ag and 2 Np (Np–O–Np 155°).", "The formation energy is relative to fcc Ag, bcc Ba, α-Np and O₂ molecules.", "No lower state came from starting with parallel or opposed spins.", "The band gap is direct, at a point near k = (0.55, 0, −0.31). The conduction bands are as low at the zone-boundary point k = (0.5, 0.5, −0.5), to within 0.01 eV. Here k is in the reciprocal axes of the conventional cell."]}, "run_times": {"relaxation_and_ground_state": ["The learned potential PET-OMat, first guess at the structure, which DFT may not use (16 atoms): 10 s on 4 vCPUs (AMD EPYC).", "r²SCAN single point, 4 runs (16 atoms): from 23 s (45 k-points, light settings) to 1.7 min (45 k-points, spin-polarised, light settings) on 4 vCPUs (Intel Xeon), summing to 4.1 min.", "r²SCAN single point, 3 runs (16 atoms): from 22 s (144 k-points) to 68 s (36 k-points, spin-polarised) on 16 vCPUs (Intel Xeon), summing to 2.1 min.", "r²SCAN relaxation (16 atoms, 84 k-points, 10 steps): 98 s on 16 vCPUs (Intel Xeon).", "r²SCAN single point with band energies, 2 runs (16 atoms, 100 k-points): 19 s (bands at 28 k-points) and 36 s (bands at 152 k-points) on 16 vCPUs (Intel Xeon).", "r²SCAN+SOC single point with band energies, 2 runs (16 atoms, 45 k-points): 68 s (bands at 12 k-points) and 6.5 min (with a search for the band edges over many further k-points) on 16 vCPUs (Intel Xeon).", "Together these used 3.5 vCPU-hours."]}}